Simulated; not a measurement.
{"formula": "CaGeO3", "space_group": "Pnma", "property": "point defect", "of": {"defect": "Fe on Ge's site"}, "method": {"name": "r²SCAN supercell at one k-point, searched from several starting structures in PBEsol, corrected for its size, and set against HSE06's band edges", "program": "VASP 6.6.1, with our DFT code for the band edges and the permittivity, and pydefect 0.10.1 for the correction", "known_error": "Twenty-nine levels of Ti to Cu, nearly all in tetrahedral semiconductors, were 0.2 eV from measured ones on average, but both in gaps of over 3.5 eV were 0.8 too high; formation energies were 0.5 eV off for Schottky and Frenkel pairs, nearly all in halides, and a like calculation of neutral oxygen vacancies was 0.8 eV off."}, "notes": ["Charges from +4 to −4 were calculated, in a supercell of 80 atoms whose images lie 10.5 Å apart. There, at one mean-value k-point, away from Γ, VASP relaxed 42 defect structures with PBEsol, and then, with r²SCAN, the best at each charge that the defect held. A relaxation stops, often at its first step in the second functional, once it is predicted to gain under 4 meV more in the first or 8 meV in the second, and that gain is counted. One that runs out of steps may have up to 50 meV left. The size correction (after Kumagai and Oba) uses a static permittivity of 17.1 to 19.0 by axis.", "Only the nearest neighbours are listed, so longer bonds may be left out.", "The remaining notes are on the crystal's structure and ground state.", "A real form can lie above another if it is made at high pressure or temperature. DFT can also misrank two forms, as r²SCAN puts rutile above anatase, and hcp Co above bcc.", "The gap in r²SCAN is typically 20 to 30% too narrow, by our tests."], "caution": "Some of these results are doubtful; see the notes after them.", "values": {"stable_charges": null, "transition_levels": null, "formation_energy_with_fermi_level_at_valence_band_top_eV": null, "formation_energy_with_fermi_level_in_mid_gap_eV": null}, "structure": {"cell": {"a": 5.285, "b": 7.449, "c": 5.261}, "sites": [["Ca", "4c", 0.035, 0.25, 0.493], ["Ge", "4a", 0, 0, 0], ["O", "4c", 0.4882, 0.25, 0.5676], ["O", "8d", 0.2145, 0.5351, 0.7136]], "relaxed_in": "r²SCAN", "starting_structure": "a calculated one from the Materials Project"}, "ground_state": {"method": "r²SCAN", "program": "our DFT code", "energy_above_hull_meV_per_atom": 65, "magnetic_order": "none"}, "notes_on_the_results": {"notes": ["The band edges are HSE06's, by our DFT code, 3.9 eV apart. Aligned by the mean electrostatic potential, HSE06's valence-band top lies 0.83 eV below r²SCAN's, and its conduction-band bottom 0.21 eV above r²SCAN's, whose gap is 2.85 eV with the supercell's settings. Unless it is said below, a deep level stays put while those edges move, so its depth changes by that edge's shift.", "The defect's levels aren't settled, since at a charge of +4 a run didn't finish or didn't settle.", "The study goes on without counting those runs of the defect, so none of the numbers below is settled. As the Fermi level rises through the gap, the defect's charge goes from +1 to 0, then −1. (+1/0) lies 1.59 eV above the valence-band top and 2.30 eV below the conduction-band bottom. (0/−1) lies 1.75 eV above the valence-band top and 2.13 eV below the conduction-band bottom.", "At a charge of −1, with five unpaired electrons and 84% of the atoms' spin on one Fe, it has 6 O at 1.98 Å, where Ge had 6 O at 1.90 Å. At a charge of 0, with four unpaired electrons and 86% of the atoms' spin on one Fe, it has 6 O at 1.86 to 1.99 Å, where Ge had 6 O at 1.90 Å. At a charge of +1, with three unpaired electrons and 86% of the atoms' spin on one Fe, it has 6 O at 1.87 Å, where Ge had 6 O at 1.90 Å.", "Formation energy, not settled: 0.92 eV with the Fermi level in mid-gap (−0.48 eV at the valence-band top and −1.02 eV at the conduction-band bottom), under the conditions of growth that favour the defect most, with chemical potentials, counted from the elements at 0 K, of −2.98 eV for Fe and −3.45 eV for Ge, in equilibrium with O₂ gas at 1000 K and 1 bar, solid CaGe₂O₅ from the Materials Project, solid Ca₂GeO₄ from the Materials Project and solid Ca₃Fe₂Ge₃O₁₂ from the Materials Project. Where the energy is below zero, the defect would form until it had moved the Fermi level. These energies put the crystal 56 meV per atom above its competing phases of other formulas, so it is taken as level with them, which narrows the chemical potentials' range or fixes them.", "At a charge of 0 the defect can capture an electron from the conduction-band bottom, which frees 2.13 eV. Its luminescence isn't settled, since its levels aren't, so these numbers are only for information. The atoms then move, by 1.2 amu^½ Å in mass-weighted distance, and give 0.94 eV to phonons, so the emission peaks at 1.19 eV. Of that relaxation, 0.38 eV is the correction for the cell's size, mostly for the ions' polarisation beyond it. The motion and its forces are only those within the cell. By the forces that set off that motion, the phonons' mean energy is 84 meV, and so the Huang–Rhys factor is 11. That makes the band 0.66 eV wide at half its height in the cold, and 0.69 eV at 300 K. The two states' parabolas cross 0.38 eV up, which is the classical barrier to capture without light. Any error in HSE06's gap passes into these energies.", "At a charge of +4 at least one starting structure didn't settle, or rearranged the whole cell, and is left out. Where Fe has a partly filled d or f shell, its levels are less sure, since r²SCAN misplaces such a shell. At a charge of +2 a state with two unpaired electrons lay lowest in PBEsol, but had some of its charge in a band. So the one that was kept, with no unpaired electrons, may be an excited state, and that charge more stable than it seems. At a charge of +4 a state with two unpaired electrons lay lowest in PBEsol, but had some of its charge in a band. So the one that was kept, with no unpaired electrons, may be an excited state, and that charge more stable than it seems.", "The remaining notes are on the crystal's structure and ground state.", "The crystal lies 65 meV per atom above another structure of this formula, one from the Materials Project in space group I4_1/a."]}, "run_times": {"this_property": ["Our DFT code, r²SCAN single point (20 atoms, 54 k-points): 9 s on 4 vCPUs (AMD EPYC).", "Our DFT code, HSE06 single point (20 atoms, 54 k-points): 46 s on 16 vCPUs (AMD EPYC).", "Our DFT code, r²SCAN single point with band energies (20 atoms, 96 k-points, bands at 4 k-points): 15 s on 4 vCPUs (AMD EPYC).", "Our DFT code, r²SCAN DFPT Γ-point phonons, permittivity and Born charges with their ground state (20 atoms, 72 k-points, further k-points of its own for the field's response): 61 s on 16 vCPUs (AMD EPYC).", "pydefect, finite-size charge corrections, 47 runs: 2 to 3 s each on 4 vCPUs, summing to 1.7 min.", "Its runs, timed or not, include those on the perfect crystal, and any on an element, but not those behind its hull of competing phases."]}}